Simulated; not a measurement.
{"property": "adsorption energy", "adsorbate": "Si(OEt)4", "adsorbate_name": "tetraethoxysilane", "adsorbate_formula": "C8H20O4Si", "surface": "Ru(0001), with a full layer of H in fcc hollows", "series": ["Adsorption of the compounds SiX4 on Ru(0001), with a full layer of H in fcc hollows, changing the ligands", "Adsorption of Si(OEt)4 on Ru(0001), changing how the surface is ended"], "definition": "The energy of the slab with one adsorbate, less those of the relaxed clean slab and the free adsorbate, so that a negative one means binding. It has no zero-point, thermal or spin–orbit term.", "method": "Plane-wave PAW DFT, with a dipole correction and Gaussian smearing of 0.2 eV, extrapolated to none. r²SCAN+rVV10 relaxed the slabs at a cutoff of 570 eV with a shifted 2×2 mesh, and their energies are single points with a shifted 3×3 mesh. rev-vdW-DF2 and vdW-DF2 each relaxed the lowest structure and its references again, with no search of its own (so a looser form may be lower in it) and with the slab scaled to its own lattice, at 510 eV (570 for vdW-DF2). The free adsorbate is in a box, at Γ with 0.01 eV of smearing, relaxed from a conformer that the learned potential OrbMol chose. The DFT code's cutoffs are the middle of a smooth edge, and its single points have its search for lower electronic states. The slab's runs have no spin.", "slab": "The slab was cut from the bulk crystal, with 4 atomic layers. The lowest 2 are held at the bulk's places. Its cell has 64 Ru and 16 H, and one adsorbate on one side, which is 0.99 per nm².", "search": "The learned potential PET-MAD with D3 and another learned potential proposed poses from 240 starts and 48 further moves. DFT took a few steps in 10 trials, and went on to relax 4. The search was for the whole molecule, and didn't look for its reactions, whose products may lie much lower. Starts were put in contact, so a barrier may lie between the gas and a structure here.", "known_errors": "This sort of face wasn't checked against measurements. On others r²SCAN+rVV10 mostly bound small adsorbates too strongly, with mean errors of 23% for atoms, radicals and CO on bare metals, 31% for other molecules there and 41% on bare conducting compounds. Against the RPA on its own structures, on Cu, Ru, Mo and TiN, r²SCAN+rVV10 bound molecules more strongly by 0.42 eV on average (44%, in 38 cases), and atoms and radicals by 0.45 eV (12%, in 17). rev-vdW-DF2 did so by 21% and 13%. In 70 random cases, two searches that were at least as thorough as this one differed by over 0.05 eV in five (by up to 1.2 eV, or about 50%), and in a sixth only one of them found a minimum with the molecule whole. So a lower structure is missed in a few per cent or more. In 25 cases, 1.3 to 2 times the area moved the energy by 0.02 eV on average (1%), and 0.19 at most. On ten metallic faces two more held layers moved CO's and O's energies by 0.06 eV on average (2%), and by 0.13 at most.", "adsorption_energy_eV": {"r²SCAN+rVV10": -0.99, "rev-vdW-DF2": -0.83, "vdW-DF2": -0.8}, "agreement": "The 3 functionals agree on the sign. They span 0.19 eV, or 19% of r²SCAN+rVV10's value.", "log10_of_the_desorption_rate_per_s": {"about": "Only an estimate, which takes the binding energy for the barrier. Its prefactor of 1e16 per second is assumed, and could be off by two or three powers of ten. Each 0.1 eV of error in the energy is about another, and r²SCAN+rVV10 mostly binds too strongly, so the true rate is probably higher, and may lie outside the range. A reaction may come first.", "150 °C": {"r²SCAN+rVV10": 4, "range_over_the_functionals": [4, 6]}, "300 °C": {"r²SCAN+rVV10": 7, "range_over_the_functionals": [7, 9]}}, "in_r²SCAN+rVV10": {"geometry": {"about": "A bond here is a distance within 0.4 Å of the sum of two covalent radii, or 0.3 Å with H.", "binding": "No atom of it is within bonding distance of the surface, and it has no ordinary hydrogen bond.", "pair_that_comes_nearest_to_a_bond_ang": {"adsorbate O to surface Ru": 3.31}, "height_of_its_lowest_O_over_the_outermost_Ru_ang": 3.3, "largest_move_in_the_slab_but_for_H_ang": {"Ru": 0.01}, "shortest_distance_to_its_periodic_images_ang": 2.72}, "parts_of_the_energy_eV": {"straining_the_slab": 0.01, "straining_the_adsorbate": 0.09, "between_its_periodic_images_without_the_slab": -0.06, "joining_the_two_in_those_shapes": -1.03}, "rVV10's_term_within_the_whole_eV": -0.81, "bader_charges_e": {"net_on_the_adsorbate's_atoms": -0.04}, "dipole_of_the_free_adsorbate_debye": 0.01, "work_function_clean_and_covered_eV": [5.08, 4.24], "d_band_centre_of_the_clean_site_from_the_fermi_level_eV": {"Ru": -1.82}, "other_relaxed_structures": [{"binding": "No atom of it is within bonding distance of the surface, and it has no ordinary hydrogen bond.", "energy_from_the_same_zero_eV": -0.95}], "structure": {"about": "In Å, from the slab's nearest atom, with z along the outward normal.", "cell_ang": [[10.788, 0.0, 0.0], [-5.394, 9.343, 0.0], [0.0, 0.0, 31.0]], "adsorbate": ["Si -2.41 1.45 3.08", "C -2.59 3.01 6.16", "C -3.00 1.62 5.71", "O -2.15 1.14 4.67", "H -2.70 3.73 5.35", "H -1.55 3.01 6.48", "H -3.21 3.34 6.99", "H -4.04 1.63 5.36", "H -2.93 0.91 6.53", "C -1.16 5.15 2.92", "C -0.96 3.66 2.86", "O -2.24 3.02 2.70", "H -0.19 5.65 2.96", "H -1.69 5.51 2.04", "H -1.74 5.44 3.80", "H -0.32 3.38 2.01", "H -0.48 3.29 3.77", "C 0.92 0.19 3.10", "C -0.42 -0.43 2.81", "O -1.33 0.54 2.29", "H 1.32 0.67 2.21", "H 0.84 0.95 3.89", "H 1.63 -0.57 3.43", "H -0.33 -1.21 2.05", "H -0.85 -0.88 3.72", "C -6.03 -0.03 3.03", "C -4.53 -0.16 2.90", "O -3.95 1.13 2.67", "H -6.44 0.46 2.14", "H -6.49 -1.01 3.12", "H -6.29 0.57 3.90", "H -4.10 -0.62 3.80", "H -4.27 -0.81 2.05"], "nearest_atoms_of_the_slab": ["H 0.00 0.00 0.00", "H -0.02 4.69 0.01", "H -5.42 0.01 0.00", "H -2.73 4.68 0.01", "H -1.37 2.37 0.01", "H -1.38 -2.32 0.02", "H -4.07 -2.33 0.02", "H -1.37 7.03 0.02", "H 2.67 0.00 0.02", "H -2.74 -0.01 0.01", "H 1.32 2.34 0.02", "H 1.33 -2.33 0.03", "H -6.77 2.35 0.03", "H -4.07 2.35 0.02", "Ru -0.03 3.12 -1.01", "Ru -1.38 5.46 -1.02", "Ru -0.03 -1.55 -1.02", "Ru -6.77 0.79 -1.02", "Ru 1.32 0.79 -1.02", "Ru -1.38 0.79 -1.01", "Ru -5.42 -1.55 -1.02", "Ru -4.07 0.79 -1.01", "Ru -2.72 -1.55 -1.01", "Ru -2.73 3.12 -1.01", "H 2.67 4.68 0.02", "Ru -4.07 5.46 -1.01"]}}, "as_the_other_functionals_relaxed_it": {"rev-vdW-DF2": {"lattice_longer_by_percent": 0.5, "distance_from_its_O_to_Ru_ang": 3.41}, "vdW-DF2": {"lattice_longer_by_percent": 3.6, "distance_from_its_O_to_Ru_ang": 3.55}}, "orbital_levels_from_the_vacuum_eV": {"about": "An empty level within 1.2 eV of the vacuum is left out.", "r²SCAN+rVV10": {"free_adsorbate": {"highest_filled": -6.66}}}, "runs_below": "They are those on the slab with its adsorbate, and any that ran out of memory. The references' had like inputs, and are left out with their warnings. The first steps were stopped after six on purpose, which the DFT code can call a failure.", "run_times": ["run in the DFT code that needed more memory, 2 runs: 47 to 558 s each on 8 vCPUs (AMD EPYC).", "relaxations with a learned potential, and not DFT (113 atoms): 49 s on one shared H100.", "search for poses with the learned potential PET-MAD-S 1.6.0 and D3 (113 atoms): 2,105 s on 16 vCPUs (AMD EPYC).", "r²SCAN+rVV10 first steps from several poses in the DFT code, 3 runs (113 atoms): 587 to 2,905 s each on 8 vCPUs (AMD EPYC, Intel Xeon).", "r²SCAN+rVV10 relaxation, 3 runs (113 atoms): 496 to 936 s each on 8 vCPUs (AMD EPYC, Intel Xeon).", "r²SCAN+rVV10 single point (113 atoms): 818 s on 16 vCPUs (Intel Xeon).", "r²SCAN+rVV10 single point, 3 runs (113 atoms): 447 to 461 s each on 8 vCPUs (AMD EPYC).", "rev-vdW-DF2 relaxation (113 atoms): 285 s on 8 vCPUs (AMD EPYC).", "rev-vdW-DF2 single point (113 atoms): 227 s on 16 vCPUs (Intel Xeon).", "vdW-DF2 relaxation (113 atoms): 710 s on 8 vCPUs (Intel Xeon).", "vdW-DF2 single point (113 atoms): 120 s on 16 vCPUs (Intel Xeon)."]}